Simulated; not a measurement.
{"formula": "AgRhSe2", "space_group": "R-3m", "property": "effective masses", "method": {"name": "r²SCAN without spin–orbit coupling or phonons, as the bare bands' conductivity masses, averaged over each edge's carriers at 300 K", "program": "The DFT code and BoltzTraP2 26.3.1", "known_error": "We have no test on the edges of a gap that may lie between d levels, whose masses depend strongly on the functional."}, "notes": ["A carrier's mass is the harmonic mean over directions.", "The distance to the next band is the least at one k-point, among the states within 0.1 eV of the edge.", "Coordinates of k are in the reciprocal axes of the conventional cell.", "The remaining notes are on the crystal's structure and ground state.", "r²SCAN puts Cu's and Ag's filled d levels too high, so such a compound's gap is typically 0.6 to 1.1 eV too narrow, and can close."], "caution": "Some of these results are doubtful; see the notes after them.", "structure": {"cell": {"a": 3.705, "c": 22.538}, "sites": [["Ag", "3a", 0, 0, 0], ["Rh", "3b", 0, 0, 0.5], ["Se", "6c", 0, 0, 0.1105]], "relaxed_in": "r²SCAN", "starting_structure": "a calculated one from the Alexandria database"}, "values": {"electron_mass_mₑ": 0.26, "electron_masses_by_direction_mₑ": {"in the ab plane": 0.27, "along c": 0.23}, "electron_density_of_states_mass_mₑ": 0.85, "effective_density_of_conduction_states_at_300_K_per_cm3": 2e+19, "conduction_bottom_at": "near k = (0, 0.31, 0.88)", "distance_to_the_next_conduction_band_eV": 2.15, "hole_mass_mₑ": 1.5, "hole_masses_by_direction_mₑ": {"in the ab plane": 1.7, "along c": 1.2}, "hole_density_of_states_mass_mₑ": 4.7, "effective_density_of_valence_states_at_300_K_per_cm3": 2.6e+20, "valence_top_at": "near k = (0.13, 0, 1.17)", "distance_to_the_next_valence_band_eV": 0.0}, "ground_state": {"method": "r²SCAN", "program": "dft", "energy_above_hull_meV_per_atom": 30, "magnetic_order": "none"}, "notes_on_the_results": {"notes": ["HSE06 puts the valence top at zone-boundary point k = (0, 0, 1.5), so the holes' masses may differ from these.", "The gap of these bands, 0.42 eV, is well under HSE06's with spin–orbit coupling, 0.78, but HSE06 can overstate the gaps of such compounds, so either may be the nearer."]}, "run_times": {"this_property": ["r²SCAN single point with band energies, 7 runs (4 atoms, 338 k-points): from 5 s (bands at 2 k-points) to 16 s (bands at 274 k-points) on 4 vCPUs (AMD EPYC), summing to 79 s.", "BoltzTraP2, band interpolation and Boltzmann transport (4 atoms, 3 bands, 641 irreducible k-points): 64 s on 4 vCPUs (AMD EPYC).", "Together these used 9.5 vCPU-minutes."]}}